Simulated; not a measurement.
{"material": "amorphous SiO₂/largely crystalline HfO₂ with an oxide layer of 75% Sn and 25% Li", "family": "dipole layers between amorphous silica and largely crystalline hafnia", "design": {"dopant": "Sn", "codopant": "Li", "share": 25}, "added_cations_1e14_per_cm2": {"Li": 1.81, "Sn": 5.44}, "method": "Learned potentials made this structure. NEP89 quenched the two films, and PET-MAD relaxed them, and then, with every mass set to 25 u, melted the middle of the stack at 5000 K, held it at 3200 K for 4.5 ps, cooled it to 1400 K in 9 ps and then to 100 K, and relaxed it. r²SCAN at 500 eV (PAW, Γ point, dipole correction) then relaxed it for up to 12 steps, towards 0.12 eV/Å. Atoms tagged 0 stayed where the potentials put them, and those tagged 2 moved as one body. The undoped stacks' and crystalline oxides' values were calculated beforehand in the DFT code, with the same PAW files. A threshold shift is the vacuum step of a blank, which is the same stack with a layer of HfO₂, less this stack's.", "check_against_measurements": "This method missed its check: for six elements, differences between mean shifts were 0.32 V off, where 0.25 was allowed and predicting no change gives 0.44. That supports a large change's direction, and not its size. The other quantities are unchecked. No measured shift was compared for Li. No measured shift was compared for Sn.", "limits": "There is no silicon channel, gate metal or fixed charge, and the layer was put at the interface by hand. The potentials have no explicit long-range electrostatics. PET-MAD's energies favour large dipoles more than r²SCAN's do, so it probably exaggerates differences between layers. The slab's free faces can set its gap. The melt's height is fixed by an assumed volume for each oxide, which the added thickness mostly repeats.", "note": "This is one small glass. Its step scatters from glass to glass by 0.6 to 1.2 V, depending on the layer, so only the mean of many is a prediction. A state's shares are as the DFT code divides it among the atoms, and another division would give other shares.", "zero_of_the_shifts": "The blank only adds HfO₂ to HfO₂, which should shift nothing, yet its vacuum step lies 0.26 ± 0.05 V from that of the stack with no layer, for an unknown cause. So the zero of these shifts is unsure by about that much, and those from the blank were mostly more negative than the measured ones.", "threshold_shift_of_all_cells_V": {"mean": -0.307, "standard_error": 0.076, "cells": 122, "mean_from_the_stack_with_no_layer": -0.059}, "r2SCAN": {"vacuum_step_hafnia_less_silica_eV": -0.799, "slab_gap_eV": 3.039, "highest_filled_state_shares": {"Si": 0.01, "O": 0.95, "Hf": 0.04, "Sn": 0.0, "Li": 0.0}, "lowest_empty_state_shares": {"Si": 0.04, "O": 0.58, "Hf": 0.04, "Sn": 0.33, "Li": 0.01}, "threshold_shift_V": -0.727, "largest_force_left_eV_per_angstrom": 0.91, "dopants": {"Li": {"effective_coordination_number": 3.32, "oxygen_bond_angstrom": 1.965, "share_of_its_oxygens_on_Si": 0.57, "share_of_its_oxygens_on_Hf": 0.71}, "Sn": {"effective_coordination_number": 5.04, "oxygen_bond_angstrom": 2.024, "share_of_its_oxygens_on_Si": 0.39, "share_of_its_oxygens_on_Hf": 0.68}}, "Si_O_Si_bridges": 40, "oxygens_on_one_Si": 16, "O_O_bonds": 0}, "structure_from_the_learned_potentials": {"cell_angstrom": [10.5, 10.5, 29.0], "elements": "Si Si O O Si O Si O Si Si O O O O O O Si O O Si O O Si O O O O O Si O O O O Si O O Si Si O O Si O Si Si O O Si Si O O O O O O Si O O O O O O O Si O O Si O Si Si O O Si O O O Hf Hf O Hf Hf O Hf Hf O O O O O O Hf O O O O O O O O O Hf Hf O O O Hf Hf O O O Hf O O O O Hf O Hf O O Hf Hf O Hf Hf Hf Hf O O O O O Hf O Hf O O O O O Hf O O O Hf O Sn O O O Sn O O O O O O O O Sn Li O Sn Sn Li Sn", "tags": "101011110001111000100001101100000001100111100011101010011100011000010001112212221112122122111221222121121112122221211122121121211122221121211122111111111111111111111", "positions_angstrom": [[10.112, 4.919, 10.93], [3.743, 7.962, 6.348], [8.924, 8.324, 10.709], [6.683, 7.696, 8.243], [10.358, 5.956, 13.761], [1.17, 7.827, 9.69], [7.288, 8.339, 11.096], [2.719, 5.638, 9.41], [7.82, 4.75, 7.401], [2.595, 2.684, 7.677], [5.491, 1.182, 6.514], [6.898, 9.184, 15.379], [5.669, 4.891, 12.873], [7.282, 8.26, 12.7], [6.548, 9.603, 10.293], [7.615, 5.301, 8.919], [2.109, 6.927, 8.657], [10.08, 1.79, 8.514], [6.487, 6.966, 10.621], [6.416, 6.373, 9.127], [4.412, 10.348, 8.476], [3.906, 3.559, 7.996], [4.159, 0.345, 6.94], [10.227, 2.677, 13.265], [3.487, 6.094, 19.615], [9.396, 4.462, 7.237], [4.418, 2.596, 12.792], [4.699, 0.715, 11.017], [6.806, 7.455, 6.631], [1.114, 6.364, 7.525], [6.284, 1.548, 9.011], [2.072, 2.208, 9.113], [2.573, 7.153, 5.496], [4.028, 4.717, 9.117], [5.128, 5.672, 8.464], [0.424, 3.671, 10.31], [10.007, 7.653, 9.671], [6.64, 1.864, 7.445], [7.368, 5.939, 6.375], [3.033, 4.748, 13.021], [0.552, 8.652, 14.683], [8.784, 4.192, 11.533], [8.926, 3.627, 13.048], [9.496, 8.738, 6.703], [3.752, 9.564, 6.048], [1.523, 3.654, 7.004], [4.368, 0.989, 12.574], [0.583, 2.165, 9.732], [4.386, 4.193, 10.629], [0.493, 5.216, 5.308], [2.784, 5.656, 16.704], [6.892, 3.44, 7.168], [0.31, 5.71, 12.198], [9.544, 8.254, 8.264], [1.056, 6.641, 5.933], [9.872, 6.046, 9.827], [7.569, 2.893, 13.505], [0.43, 1.0, 10.86], [3.296, 7.754, 7.912], [2.926, 1.389, 6.787], [8.011, 1.134, 7.048], [0.471, 8.984, 16.247], [4.37, 4.139, 12.259], [10.473, 7.84, 5.751], [5.292, 7.533, 6.015], [9.605, 1.288, 7.02], [10.063, 10.273, 6.638], [5.511, 0.243, 9.69], [0.107, 3.94, 6.3], [7.954, 8.522, 6.161], [10.096, 2.412, 5.911], [4.386, 5.928, 16.4], [0.566, 2.333, 19.958], [3.524, 9.004, 18.971], [1.944, 4.082, 21.875], [8.663, 0.581, 23.257], [3.578, 9.386, 14.412], [4.662, 7.587, 21.682], [3.417, 0.583, 23.267], [6.078, 2.333, 22.156], [2.863, 3.777, 18.93], [7.309, 6.092, 18.176], [7.053, 2.244, 17.683], [9.914, 4.085, 21.671], [4.506, 4.608, 15.365], [9.913, 0.584, 21.675], [4.713, 2.336, 23.633], [5.785, 9.358, 20.168], [4.662, 0.587, 21.679], [0.83, 5.833, 22.157], [2.002, 8.201, 14.091], [6.594, 2.437, 15.663], [9.08, 4.96, 13.985], [9.911, 7.584, 21.672], [1.943, 7.585, 21.877], [0.513, 0.668, 17.81], [9.961, 2.336, 23.631], [7.521, 9.334, 23.681], [7.52, 5.829, 23.686], [7.206, 0.677, 14.603], [6.077, 9.333, 22.159], [5.371, 0.346, 13.736], [1.12, 7.521, 18.277], [2.27, 2.333, 23.692], [4.806, 7.628, 19.561], [4.754, 0.477, 19.5], [0.556, 5.765, 20.069], [2.271, 9.334, 23.691], [7.953, 4.169, 17.938], [3.415, 7.583, 23.268], [7.192, 0.583, 21.865], [4.663, 4.091, 21.681], [1.942, 0.583, 21.878], [4.579, 8.049, 13.293], [0.83, 2.333, 22.16], [5.615, 2.294, 20.107], [1.906, 9.505, 17.818], [6.208, 0.358, 18.062], [9.962, 9.329, 23.631], [8.666, 7.58, 23.258], [4.764, 4.177, 19.422], [7.519, 2.331, 23.68], [1.719, 2.392, 18.015], [9.925, 7.662, 19.401], [0.829, 9.332, 22.16], [7.51, 9.309, 17.443], [7.193, 4.083, 21.866], [8.344, 0.399, 13.058], [1.009, 5.498, 14.764], [2.08, 2.732, 16.06], [7.189, 7.581, 21.873], [3.415, 4.083, 23.268], [9.961, 5.83, 23.628], [8.666, 4.08, 23.256], [6.062, 5.808, 19.99], [8.599, 2.116, 19.19], [4.712, 5.834, 23.643], [0.431, 4.176, 18.008], [2.269, 5.834, 23.688], [9.556, 4.05, 19.472], [8.247, 0.595, 16.423], [0.629, 9.431, 19.968], [4.714, 9.336, 23.637], [6.075, 5.831, 22.164], [4.62, 7.353, 15.715], [1.877, 5.627, 18.559], [6.921, 5.954, 15.308], [8.739, 9.537, 19.088], [3.07, 9.815, 16.26], [6.246, 7.579, 14.273], [8.672, 5.952, 19.658], [6.213, 7.913, 18.089], [8.684, 7.51, 17.645], [10.013, 7.508, 14.115], [5.331, 3.08, 17.861], [5.25, 5.598, 17.711], [0.274, 10.171, 14.098], [2.995, 0.299, 13.076], [9.906, 0.608, 19.589], [3.035, 6.835, 13.095], [2.991, 0.953, 18.628], [6.385, 4.152, 14.601], [2.491, 4.272, 14.965], [10.172, 0.247, 16.148], [10.196, 0.801, 12.641]]}, "structure_after_r2SCAN": {"cell_angstrom": [10.5, 10.5, 29.0], "elements": "Si Si O O Si O Si O Si Si O O O O O O Si O O Si O O Si O O O O O Si O O O O Si O O Si Si O O Si O Si Si O O Si Si O O O O O O Si O O O O O O O Si O O Si O Si Si O O Si O O O Hf Hf O Hf Hf O Hf Hf O O O O O O Hf O O O O O O O O O Hf Hf O O O Hf Hf O O O Hf O O O O Hf O Hf O O Hf Hf O Hf Hf Hf Hf O O O O O Hf O Hf O O O O O Hf O O O Hf O Sn O O O Sn O O O O O O O O Sn Li O Sn Sn Li Sn", "tags": "101011110001111000100001101100000001100111100011101010011100011000010001112212221112122122111221222121121112122221211122121121211122221121211122111111111111111111111", "positions_angstrom": [[9.933, 4.868, 10.841], [3.743, 7.962, 6.348], [8.926, 8.365, 10.672], [6.683, 7.696, 8.243], [10.008, 5.823, 13.7], [1.166, 7.803, 9.706], [7.287, 8.36, 11.056], [2.714, 5.632, 9.404], [7.82, 4.75, 7.401], [2.595, 2.684, 7.677], [5.491, 1.182, 6.514], [6.642, 9.347, 15.11], [5.564, 5.019, 12.896], [7.372, 8.184, 12.654], [6.502, 9.623, 10.306], [7.615, 5.301, 8.919], [2.109, 6.927, 8.657], [10.08, 1.79, 8.514], [6.497, 6.976, 10.608], [6.416, 6.373, 9.127], [4.412, 10.348, 8.476], [3.906, 3.559, 7.996], [4.159, 0.345, 6.94], [9.811, 2.61, 13.113], [3.26, 6.292, 19.505], [9.396, 4.462, 7.237], [4.119, 2.758, 12.749], [4.657, 0.87, 10.952], [6.806, 7.455, 6.631], [1.114, 6.364, 7.525], [6.284, 1.548, 9.011], [2.072, 2.208, 9.113], [2.573, 7.153, 5.496], [4.028, 4.717, 9.117], [5.128, 5.672, 8.464], [0.34, 3.665, 10.28], [10.003, 7.643, 9.663], [6.64, 1.864, 7.445], [7.368, 5.939, 6.375], [2.923, 5.03, 12.811], [0.406, 8.612, 14.421], [8.553, 4.13, 11.317], [8.528, 3.573, 12.843], [9.496, 8.738, 6.703], [3.752, 9.564, 6.048], [1.523, 3.654, 7.004], [4.154, 1.151, 12.462], [0.582, 2.166, 9.72], [4.437, 4.238, 10.61], [0.493, 5.216, 5.308], [2.431, 6.05, 16.204], [6.892, 3.44, 7.168], [0.019, 5.647, 12.154], [9.544, 8.254, 8.264], [1.056, 6.641, 5.933], [9.837, 6.044, 9.758], [7.164, 2.869, 13.32], [0.424, 0.992, 10.82], [3.296, 7.754, 7.912], [2.926, 1.389, 6.787], [8.011, 1.134, 7.048], [0.401, 9.097, 15.946], [4.279, 4.29, 12.223], [10.473, 7.84, 5.751], [5.292, 7.533, 6.015], [9.605, 1.288, 7.02], [10.063, 10.273, 6.638], [5.484, 0.276, 9.699], [0.107, 3.94, 6.3], [7.954, 8.522, 6.161], [10.096, 2.412, 5.911], [4.057, 6.302, 16.067], [0.541, 2.552, 19.537], [3.436, 9.242, 18.594], [1.888, 4.312, 21.448], [8.608, 0.811, 22.83], [3.46, 9.445, 14.112], [4.606, 7.817, 21.254], [3.361, 0.813, 22.839], [6.022, 2.563, 21.729], [2.859, 4.031, 18.316], [7.163, 6.268, 17.675], [6.928, 2.596, 17.687], [9.859, 4.316, 21.243], [4.314, 4.871, 15.237], [9.858, 0.814, 21.247], [4.657, 2.567, 23.206], [5.708, 9.538, 19.743], [4.607, 0.817, 21.251], [0.775, 6.063, 21.729], [1.859, 8.213, 13.785], [6.484, 2.554, 15.61], [8.608, 4.934, 13.786], [9.856, 7.815, 21.244], [1.887, 7.815, 21.449], [0.401, 0.891, 17.38], [9.905, 2.566, 23.203], [7.465, 9.564, 23.253], [7.464, 6.059, 23.258], [7.022, 0.861, 14.354], [6.022, 9.563, 21.731], [5.125, 0.495, 13.628], [1.035, 7.736, 17.97], [2.214, 2.564, 23.265], [4.676, 7.82, 19.121], [4.648, 0.605, 19.088], [0.429, 5.966, 19.65], [2.216, 9.564, 23.264], [8.15, 4.389, 17.496], [3.36, 7.814, 22.841], [7.137, 0.813, 21.438], [4.607, 4.321, 21.254], [1.887, 0.814, 21.451], [4.525, 8.201, 12.89], [0.774, 2.563, 21.733], [5.551, 2.512, 19.5], [1.766, 9.706, 17.473], [6.12, 0.653, 17.661], [9.906, 9.56, 23.204], [8.611, 7.81, 22.83], [4.588, 4.568, 19.138], [7.464, 2.561, 23.252], [1.635, 2.586, 17.58], [9.78, 7.876, 18.992], [0.773, 9.563, 21.732], [7.447, 9.527, 17.07], [7.137, 4.314, 21.439], [7.991, 0.419, 12.695], [0.502, 5.047, 14.65], [2.123, 2.824, 15.662], [7.134, 7.811, 21.446], [3.36, 4.313, 22.84], [9.906, 6.061, 23.2], [8.61, 4.311, 22.828], [5.978, 6.039, 19.575], [8.534, 2.363, 18.963], [4.657, 6.064, 23.215], [0.42, 4.39, 17.595], [2.214, 6.064, 23.26], [9.527, 4.334, 19.041], [8.277, 0.585, 15.922], [0.571, 9.68, 19.546], [4.659, 9.566, 23.21], [6.02, 6.061, 21.737], [4.366, 7.658, 15.283], [1.792, 5.856, 18.185], [6.694, 6.138, 15.361], [8.672, 9.768, 18.725], [2.928, 9.947, 15.918], [6.084, 7.712, 14.054], [8.547, 6.202, 19.214], [6.19, 8.143, 17.741], [8.575, 7.703, 17.225], [9.866, 7.382, 14.095], [5.71, 4.149, 17.506], [4.679, 6.333, 17.526], [-0.008, 10.041, 13.728], [2.795, 0.373, 12.822], [9.856, 0.843, 19.187], [2.942, 7.069, 12.609], [2.934, 1.188, 18.199], [6.244, 4.284, 14.649], [2.327, 4.475, 14.694], [10.121, 0.338, 15.686], [9.855, 0.76, 12.397]]}, "run_times": ["melt and quench of 2 cells with the learned potential PET-MAD, 64 runs (165 atoms): 2,043 to 7,352 s each on 4 vCPUs (AMD EPYC, Intel Xeon).", "r²SCAN relaxation, 126 runs (165 atoms): 115 to 735 s each on 16 vCPUs (AMD EPYC, Intel Xeon).", "HSE06 single point, 3 runs (165 atoms): 440 to 572 s each on 16 vCPUs (AMD EPYC)."]}